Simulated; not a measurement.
{"formula": "LaSb5O12", "space_group": "R-3m", "property": "dielectric response", "method": {"name": "r²SCAN perturbation theory, at 0 K", "program": "dft", "known_error": "In our tests against measurements, in r²SCAN, electronic permittivities of main-group and closed-shell compounds were typically 4% too high (65 crystals), and static ones under 20 were 4% off (85, mostly measured at room temperature)."}, "notes": ["The indices and the reflectance, at normal incidence, hold well below the gap and above the vibrations, and the polarisability is by Clausius and Mossotti's relation. A single permittivity is a mean over directions, and the single index and the reflectance follow from the mean electronic permittivity. The principal indices are listed lowest first, and the birefringence is their spread.", "Tensors have x along a and y in the plane of a and b, and a Born tensor is that of the atom at its site's listed position, with a row for each direction of the field. An element's sites are numbered in the structure's order.", "The listed frequencies are harmonic, at Γ and transverse, with each degenerate set given once. Stability away from Γ wasn't calculated.", "The values leave out spin–orbit coupling.", "The remaining notes are on the crystal's structure and ground state.", "The gap in r²SCAN is typically 20 to 30% too narrow, by our tests."], "values": {"static_permittivity": 12.1, "electronic_permittivity": 4.09, "ionic_permittivity": 8.03, "refractive_index": 2.02, "principal_refractive_indices": [2.003, 2.032, 2.032], "birefringence": 0.029, "reflectance_below_the_gap": 0.114, "electronic_polarisability_Å3_per_formula_unit": 30.9, "static_permittivity_tensor": [[12.7, 0, 0], [0, 12.7, 0], [0, 0, 10.9]], "electronic_permittivity_tensor": [[4.13, 0, 0], [0, 4.13, 0], [0, 0, 4.01]], "born_charges_e": [{"site": "La", "mean": 4.35, "tensor": [[4.2, 0, 0], [0, 4.2, 0], [0, 0, 4.65]]}, {"site": "Sb1", "mean": 3.24, "tensor": [[3.42, 0, 0], [0, 3.42, 0], [0, 0, 2.86]]}, {"site": "Sb2", "mean": 4.92, "tensor": [[4.43, 0, 0], [0, 5.69, 0.09], [0, -0.49, 4.64]]}, {"site": "O1", "mean": -2.15, "tensor": [[-1.98, -0.64, 0.04], [-0.64, -2.71, -0.02], [-0.04, 0.02, -1.77]]}, {"site": "O2", "mean": -2.11, "tensor": [[-2.47, 0.76, -0.99], [0.76, -1.59, 0.57], [-0.26, 0.15, -2.28]]}], "infrared_active_frequencies_cm-1": [95, 129, 129, 179, 213, 226, 253, 313, 321, 360, 398, 442, 460, 475, 641, 735, 758], "permittivity_that_each_adds": [0.55, 0.62, 0.83, 0.8, 1.15, 0.83, 0.06, 0.29, 0.13, 0.14, 1.12, 0.45, 0.06, 0.01, 0.8, 0.06, 0.15], "other_optical_frequencies_cm-1": [112, 135, 171, 189, 212, 240, 299, 310, 372, 409, 461, 505, 595, 606, 713, 765, 806], "highest_polar_longitudinal_frequency_cm-1": 812}, "measured": ["Measured: highest zone-centre phonon 794 cm⁻¹ (powder, FTIR absorption)."], "structure": {"cell": {"a": 7.307, "c": 16.551}, "sites": [["La", "3a", 0, 0, 0], ["Sb", "6c", 0, 0, 0.3476], ["Sb", "9d", 0.5, 0, 0.5], ["O", "18h", 0.1247, 0.8753, 0.1338], ["O", "18h", 0.1317, 0.8683, 0.7167]], "relaxed_in": "r²SCAN", "starting_structure": "a measured one from the Crystallography Open Database"}, "ground_state": {"method": "r²SCAN", "program": "dft", "energy_above_hull_meV_per_atom": 0, "magnetic_order": "none"}, "notes_on_the_results": {"notes": ["Of the 8.03 that the ions add to the mean permittivity, 1.15 comes from the vibration at 213 cm⁻¹ (kinetic energy 76% Sb and 24% O), 1.12 from that at 398 cm⁻¹ (76% O and 24% Sb) and 0.83 from that at 226 cm⁻¹ (60% Sb and 35% O). The lowest vibration that adds 0.1 or more is at 95 cm⁻¹ (67% La and 29% Sb), and adds 0.55. The polar vibrations' mean frequency, weighted by what each adds and taken over inverse squares, is 186 cm⁻¹.", "The lowest optical vibration's kinetic energy is 67% La and 29% Sb, and the highest one's 99% O.", "The structure's symmetry forbids piezoelectricity."]}, "run_times": {"this_property": ["r²SCAN DFPT Γ-point phonons, permittivity and Born charges with their ground state (18 atoms, 50 k-points, 6×6×6 k-mesh for the field's response in a reduced basis): 6.3 min on 16 vCPUs (AMD EPYC)."]}}